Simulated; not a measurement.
{"formula": "BaNi2P3", "space_group": "Cmcm", "property": "optical response and colour of a metal", "method": {"name": "r²SCAN", "program": "dft", "known_error": "In our tests on 21 metals, its reflectance near 633 nm missed the measured one by 4 percentage points in the median, but by 19 to 28 in copper, TiN and AuAl₂, and in an earlier test by 38 in VN."}, "notes": ["The spectrum is that of independent particles, without local fields or spin–orbit coupling. The free electrons' damping isn't calculated, but taken as 0.1 eV. The transitions between bands are smeared by 0.1 eV, and their lifetimes, which would smooth peaks and dips, are left out.", "A reflectance is a flat surface's at normal incidence, and the colour is that of its mirror reflection in daylight. They and ε are means over polarisations. The film is free-standing and has that mean ε, and the sunlight is AM1.5G. The sphere is far smaller than the wavelength, and a value for a range is a mean over photon energy. The dip is the lowest clear local minimum from 390 to 750 nm, and its place is only rough.", "The lowest plasmon is taken as the first energy at which ε₁ rises through zero with an ε₂ under 2, or under 5 if that zero is sharp. The strongest peak of energy loss can lie far higher."], "caution": "The crystal's structure or ground state is in some doubt; see the notes after the results.", "structure": {"cell": {"a": 7.266, "b": 11.329, "c": 5.652}, "sites": [["Ba", "4c", 0, 0.2159, 0.25], ["Ni", "8e", 0.3231, 0, 0], ["P", "4c", 0, 0.5949, 0.25], ["P", "8g", 0.1452, 0.9033, 0.25]], "relaxed_in": "r²SCAN", "starting_structure": "a calculated one from the Alexandria database"}, "values": {"unscreened_plasma_energy_of_free_electrons_eV": 3.27, "least_unscreened_plasma_energy_over_polarisations_eV": 1.58, "polarisation_of_plasmon_and_onset": "along c", "lowest_plasmon_eV": 2.78, "interband_onset_eV": null, "width_of_clear_window_above_plasmon_eV": 0.0, "reflectance_percent": {"450 nm": 31, "550 nm": 48, "633 nm": 52, "650 nm": 52}, "permittivity_at_633_nm": {"ε1": -2.2, "ε2": 16}, "dip_in_reflectance": {"wavelength_nm": 420, "reflectance_percent": 27}, "interband_ε2": {"0.5 eV": 21, "0.75 eV": 22, "1 eV": 25, "1.25 eV": 16, "1.5 eV": 18, "2 eV": 15, "3 eV": 6.0, "5 eV": 6.5}, "plasmonic_quality_−ε1/ε2_at_633_nm": 0.14, "colour_CIELAB": {"L*": 75, "a*": -2, "b*": 16, "C*": 17}, "sunlight_absorbed_by_an_opaque_piece_percent": 52, "daylight_through_a_10_nm_film_percent": 37, "width_of_hyperbolic_range_eV": 0.0, "absorption_of_a_small_sphere_in_water_um2_per_um3": {"400 to 700 nm": 24, "700 to 1350 nm": 6.4}, "mean_interband_ε2_from_800_to_2500_nm": 20}, "ground_state": {"method": "r²SCAN", "program": "dft", "energy_above_hull_meV_per_atom": 0, "magnetic_order": "none"}, "notes_on_the_results": {"notes": ["The free electrons' plasma energy is 3.27 eV (3.6 along a, 1.6 along b and 4.1 along c). The plasmon is given for light polarised along c, where the crystal conducts best. With the transitions between bands, the lowest plasmon lies at 2.78 eV, where that polarisation's ε₁ rises through zero and ε₂, with the free electrons' part, is 4.5. With such a loss a zero counts only if its width is under a fifth of its energy, and this one's width is 0.51 eV. By axis, the lowest plasmons are: none under 8 eV (a zero at 0.65 eV is too damped) along a, none under 8 eV (a zero at 0.23 eV is too damped) along b and 2.78 eV along c.", "Up to 8 eV, the mean ε₂ of the transitions between bands has local peaks of 25 at 0.9 eV, 20 at 1.6 eV and 8.0 at 4.6 eV. For light polarised along c, the ε₂ of the transitions between bands is already over 1 at 0.3 eV, the lowest energy that is looked at, so no onset is given. It is over 1 at the plasmon, so no clear window, in which it would stay under 1, opens there.", "At 633 nm, by axis, ε is −8.3 + 21i along a, 2.9 + 14i along b and −1.3 + 13i along c. Depending on the polarisation, it reflects 63% along a, 45% along b and 48% along c, a contrast of 18 points.", "Between 0.5 and 5 eV, a small sphere of it in water absorbs with its most prominent peak at 2.68 eV, where its cross-section for each volume is 40 μm² per μm³ and ε is −2.1 + 4.8i for the polarisation that absorbs most. By 5 eV that cross-section has risen further, to 65. The sphere's plasmon needs ε₁ near −3.5 and a small ε₂.", "From 0.3 eV, the lowest energy that is looked at, to 2.10 eV, ε₁ is negative for one polarisation and positive for another, and that is the widest of several such stretches. But to count as hyperbolic it has to be larger in size than ε₂ in both, and no such range is 0.05 eV wide. Within that stretch it comes nearest at 1.21 eV, where ε is 8.2 + 22i along a, 4.9 + 9.9i along b and −9.5 + 19i along c.", "The remaining notes are on the crystal's structure and ground state.", "Learned potentials relaxed some other structures of this formula and put them higher, and DFT didn't calculate them, so one may still be lower."]}, "run_times": {"this_property": ["r²SCAN single point with independent-particle optics (12 atoms, 240 k-points, 60-point k-mesh for the optics, 161 bands, k·p interpolation between the k-points): 1.8 min on 4 vCPUs (AMD EPYC)."]}}